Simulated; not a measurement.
{"material": "amorphous SiO₂/largely crystalline HfO₂ with an oxide layer of 75% Ca and 25% Sc", "family": "dipole layers between amorphous silica and largely crystalline hafnia", "design": {"dopant": "Ca", "codopant": "Sc", "share": 25}, "added_cations_1e14_per_cm2": {"Ca": 5.44, "Sc": 1.81}, "method": "Learned potentials made this structure. NEP89 quenched the two films, and PET-MAD relaxed them, and then, with every mass set to 25 u, melted the middle of the stack at 5000 K, held it at 3200 K for 4.5 ps, cooled it to 1400 K in 9 ps and then to 100 K, and relaxed it. r²SCAN at 500 eV (PAW, Γ point, dipole correction) then relaxed it for up to 12 steps, towards 0.12 eV/Å. Atoms tagged 0 stayed where the potentials put them, and those tagged 2 moved as one body. The undoped stacks' and crystalline oxides' values were calculated beforehand in the DFT code, with the same PAW files. A threshold shift is the vacuum step of a blank, which is the same stack with a layer of HfO₂, less this stack's.", "check_against_measurements": "This method missed its check: for six elements, differences between mean shifts were 0.32 V off, where 0.25 was allowed and predicting no change gives 0.44. That supports a large change's direction, and not its size. The other quantities are unchecked. No measured shift was compared for Ca. Measured with Sc alone, in other stacks: −0.05 V for a whole film of its oxide, with fixed charge taken out (Adachi et al., ECS Transactions 11(4), 157, 2007).", "limits": "There is no silicon channel, gate metal or fixed charge, and the layer was put at the interface by hand. The potentials have no explicit long-range electrostatics. PET-MAD's energies favour large dipoles more than r²SCAN's do, so it probably exaggerates differences between layers. The slab's free faces can set its gap. The melt's height is fixed by an assumed volume for each oxide, which the added thickness mostly repeats.", "note": "This is one small glass. Its step scatters from glass to glass by 0.6 to 1.2 V, depending on the layer, so only the mean of many is a prediction. A state's shares are as the DFT code divides it among the atoms, and another division would give other shares.", "zero_of_the_shifts": "The blank only adds HfO₂ to HfO₂, which should shift nothing, yet its vacuum step lies 0.26 ± 0.05 V from that of the stack with no layer, for an unknown cause. So the zero of these shifts is unsure by about that much, and those from the blank were mostly more negative than the measured ones.", "threshold_shift_of_all_cells_V": {"mean": -0.64, "standard_error": 0.078, "cells": 128, "mean_from_the_stack_with_no_layer": -0.376}, "r2SCAN": {"vacuum_step_hafnia_less_silica_eV": -0.716, "slab_gap_eV": 4.556, "highest_filled_state_shares": {"O": 0.95, "Si": 0.0, "Hf": 0.04, "Ca": 0.0, "Sc": 0.0}, "lowest_empty_state_shares": {"O": 0.43, "Si": 0.01, "Hf": 0.54, "Ca": 0.01, "Sc": 0.01}, "threshold_shift_V": -0.623, "largest_force_left_eV_per_angstrom": 0.329, "dopants": {"Ca": {"effective_coordination_number": 4.48, "oxygen_bond_angstrom": 2.322, "share_of_its_oxygens_on_Si": 0.5, "share_of_its_oxygens_on_Hf": 0.57}, "Sc": {"effective_coordination_number": 5.17, "oxygen_bond_angstrom": 2.051, "share_of_its_oxygens_on_Si": 0.45, "share_of_its_oxygens_on_Hf": 0.55}}, "Si_O_Si_bridges": 40, "oxygens_on_one_Si": 16, "O_O_bonds": 0}, "structure_from_the_learned_potentials": {"cell_angstrom": [10.5, 10.5, 29.0], "elements": "O Si O O O O Si O O O Si O O O Si O O Si O Si O Si O O O Si O Si Si O Si Si O O O O Si O O O O O Si O O O O O Si Si Si Si O O O O O O O O Si O O Si Si Si O O Si O Si O Hf O O O Hf Hf Hf O O O Hf Hf O O O Hf Hf O O Hf O O O O Hf O O Hf Hf Hf O O O O O O Hf O Hf O O O O O Hf O Hf Hf O Hf O Hf O O O O O O Hf O Hf O O O O O Hf Hf O O O O O O Ca O O Sc O Ca O Sc Ca Ca O O O Ca Ca", "tags": "10101111011001011011101010001011110111000010000100101010010000010110110022222221112212211212111112211222112221112121212121212121221122121211121111111111111111111", "positions_angstrom": [[2.676, 2.427, 15.965], [9.276, 6.598, 8.88], [1.394, 10.037, 10.206], [2.996, 5.014, 5.163], [8.055, 2.004, 11.297], [6.737, 10.27, 10.695], [1.326, 2.63, 15.026], [7.611, 9.433, 13.014], [1.563, 6.036, 6.894], [6.355, 7.761, 11.179], [0.064, 0.352, 10.768], [9.256, 2.443, 7.448], [2.486, 1.594, 8.888], [7.542, 9.27, 15.792], [8.118, 1.306, 7.337], [9.285, 0.122, 9.829], [4.001, 6.598, 11.947], [5.619, 5.34, 8.434], [10.401, 4.221, 11.172], [2.797, 0.36, 9.889], [1.021, 1.709, 13.747], [3.418, 9.474, 7.417], [4.498, 4.614, 14.808], [8.483, 7.932, 8.362], [4.022, 0.937, 13.916], [4.455, 5.193, 5.866], [5.246, 6.572, 5.504], [1.819, 4.564, 6.231], [5.92, 4.666, 15.685], [4.248, 5.209, 7.524], [3.764, 10.427, 12.707], [1.046, 3.398, 10.295], [8.934, 6.281, 10.423], [2.459, 3.859, 10.797], [0.328, 7.123, 8.827], [5.043, 9.4, 12.617], [8.164, 8.775, 14.392], [0.58, 1.898, 10.796], [0.644, 3.569, 8.735], [4.739, 2.2, 7.58], [10.146, 8.079, 6.453], [4.772, 8.794, 6.842], [6.479, 9.232, 11.865], [6.522, 4.073, 7.915], [7.016, 1.912, 6.303], [3.622, 9.763, 9.02], [6.17, 6.789, 7.962], [5.709, 6.108, 16.435], [5.922, 2.996, 6.824], [5.887, 7.631, 6.589], [7.843, 0.873, 10.223], [8.675, 8.676, 6.936], [2.468, 9.438, 12.833], [8.685, 10.321, 6.985], [10.191, 10.453, 12.251], [0.257, 4.085, 6.128], [2.465, 3.141, 6.752], [1.67, 4.178, 14.542], [2.119, 8.528, 7.27], [7.323, 1.287, 8.751], [10.026, 3.853, 7.581], [3.101, 0.407, 6.684], [5.366, 3.873, 5.564], [5.496, 6.399, 11.366], [0.922, 7.451, 7.333], [7.577, 5.715, 13.543], [6.3, 5.602, 12.546], [9.201, 5.213, 7.981], [9.922, 5.714, 11.61], [5.465, 5.453, 10.034], [3.167, 1.871, 7.432], [7.318, 8.254, 6.099], [9.678, 2.431, 22.307], [8.323, 9.435, 23.768], [3.072, 5.931, 23.778], [8.322, 5.931, 23.769], [9.69, 5.93, 22.3], [7.021, 4.178, 23.406], [9.69, 9.432, 22.299], [9.054, 5.958, 20.082], [2.903, 10.325, 17.793], [1.925, 10.14, 15.494], [1.776, 7.681, 23.407], [7.027, 7.682, 23.399], [1.523, 5.945, 19.721], [8.264, 0.695, 21.817], [5.873, 2.433, 23.835], [9.215, 9.284, 17.036], [8.107, 7.811, 19.664], [3.014, 4.174, 21.826], [1.451, 4.356, 17.607], [1.768, 0.683, 23.414], [7.142, 2.126, 19.363], [7.643, 9.771, 18.474], [1.731, 2.32, 19.285], [6.45, 4.614, 19.066], [2.421, 8.536, 16.668], [0.62, 2.431, 23.837], [5.543, 4.179, 22.022], [5.494, 2.772, 18.409], [2.708, 4.207, 19.592], [4.438, 5.932, 22.305], [0.294, 4.179, 22.024], [5.882, 5.936, 23.827], [2.703, 6.706, 15.701], [8.753, 7.515, 17.808], [3.027, 7.683, 21.823], [5.542, 0.685, 22.023], [4.426, 2.433, 22.314], [1.55, 9.32, 19.932], [2.682, 0.377, 19.698], [6.109, 3.394, 16.595], [5.884, 9.43, 23.829], [3.579, 7.604, 18.138], [5.553, 7.683, 22.011], [0.557, 8.308, 17.241], [7.021, 0.684, 23.406], [9.589, 2.443, 20.123], [4.438, 9.433, 22.307], [2.855, 4.764, 16.156], [3.064, 2.434, 23.795], [2.598, 7.619, 19.873], [8.265, 4.172, 21.818], [8.214, 4.064, 19.706], [0.631, 5.935, 23.831], [9.333, 9.381, 20.268], [3.072, 9.434, 23.779], [4.201, 2.578, 20.044], [0.294, 0.686, 22.024], [3.013, 0.695, 21.828], [3.747, 0.639, 15.935], [4.058, 5.879, 20.197], [1.769, 4.178, 23.414], [8.314, 2.433, 23.786], [6.239, 7.588, 19.265], [0.305, 7.682, 22.014], [7.685, 7.206, 14.156], [8.278, 7.684, 21.813], [8.548, 0.658, 19.632], [0.16, 2.626, 17.974], [4.354, 9.163, 15.885], [0.63, 9.429, 23.83], [3.965, 4.359, 17.961], [8.948, 5.235, 12.855], [9.304, 4.066, 18.06], [3.584, 0.698, 11.251], [10.448, 6.077, 18.054], [9.795, 0.68, 17.979], [7.238, 4.681, 14.713], [5.229, 6.117, 18.489], [4.191, 9.556, 20.179], [9.553, 2.579, 12.669], [0.591, 6.684, 12.006], [0.82, 10.142, 13.851], [5.392, 9.396, 18.1], [4.787, 7.388, 14.673], [0.043, 2.5, 15.984], [9.739, 9.064, 14.764], [5.069, 1.109, 17.392], [2.153, 7.852, 11.171], [3.202, 4.476, 12.725]]}, "structure_after_r2SCAN": {"cell_angstrom": [10.5, 10.5, 29.0], "elements": "O Si O O O O Si O O O Si O O O Si O O Si O Si O Si O O O Si O Si Si O Si Si O O O O Si O O O O O Si O O O O O Si Si Si Si O O O O O O O O Si O O Si Si Si O O Si O Si O Hf O O O Hf Hf Hf O O O Hf Hf O O O Hf Hf O O Hf O O O O Hf O O Hf Hf Hf O O O O O O Hf O Hf O O O O O Hf O Hf Hf O Hf O Hf O O O O O O Hf O Hf O O O O O Hf Hf O O O O O O Ca O O Sc O Ca O Sc Ca Ca O O O Ca Ca", "tags": "10101111011001011011101010001011110111000010000100101010010000010110110022222221112212211212111112211222112221112121212121212121221122121211121111111111111111111", "positions_angstrom": [[2.214, 2.163, 15.92], [9.276, 6.598, 8.88], [1.293, 9.955, 9.952], [2.996, 5.014, 5.163], [7.884, 1.648, 11.384], [6.548, 10.048, 10.53], [0.835, 2.342, 15.035], [7.406, 9.226, 12.888], [1.563, 6.036, 6.894], [6.085, 7.595, 11.134], [-0.064, 0.117, 10.632], [9.256, 2.443, 7.448], [2.486, 1.594, 8.888], [7.208, 9.138, 15.674], [8.118, 1.306, 7.337], [9.118, -0.095, 9.752], [3.639, 6.525, 11.778], [5.619, 5.34, 8.434], [10.009, 4.003, 11.092], [2.705, 0.309, 9.85], [0.5, 1.428, 13.745], [3.418, 9.474, 7.417], [4.033, 4.451, 14.826], [8.483, 7.932, 8.362], [3.713, 0.686, 13.981], [4.455, 5.193, 5.866], [5.246, 6.572, 5.504], [1.819, 4.564, 6.231], [5.472, 4.433, 15.674], [4.248, 5.209, 7.524], [3.511, 10.247, 12.712], [0.789, 3.229, 10.33], [8.929, 6.318, 10.431], [2.125, 3.692, 10.982], [0.328, 7.123, 8.827], [4.846, 9.321, 12.538], [7.853, 8.582, 14.307], [0.312, 1.702, 10.74], [0.644, 3.569, 8.735], [4.739, 2.2, 7.58], [10.146, 8.079, 6.453], [4.772, 8.794, 6.842], [6.244, 9.079, 11.759], [6.522, 4.073, 7.915], [7.016, 1.912, 6.303], [3.622, 9.763, 9.02], [6.17, 6.789, 7.962], [5.326, 5.857, 16.48], [5.922, 2.996, 6.824], [5.887, 7.631, 6.589], [7.698, 0.65, 10.186], [8.675, 8.676, 6.936], [2.259, 9.215, 12.824], [8.685, 10.321, 6.985], [10.215, 9.844, 11.986], [0.257, 4.085, 6.128], [2.465, 3.141, 6.752], [1.098, 3.911, 14.572], [2.119, 8.528, 7.27], [7.323, 1.287, 8.751], [10.026, 3.853, 7.581], [3.101, 0.407, 6.684], [5.366, 3.873, 5.564], [5.163, 6.279, 11.333], [0.922, 7.451, 7.333], [7.181, 5.541, 13.53], [5.896, 5.476, 12.551], [9.201, 5.213, 7.981], [9.696, 5.511, 11.636], [5.323, 5.355, 10.001], [3.167, 1.871, 7.432], [7.318, 8.254, 6.099], [9.059, 2.175, 22.317], [7.704, 9.179, 23.778], [2.453, 5.675, 23.787], [7.704, 5.675, 23.779], [9.072, 5.674, 22.31], [6.402, 3.923, 23.416], [9.071, 9.176, 22.309], [8.494, 5.706, 20.087], [2.384, 10.08, 17.802], [1.551, 9.857, 15.451], [1.157, 7.425, 23.417], [6.409, 7.426, 23.409], [0.958, 5.693, 19.704], [7.645, 0.439, 21.827], [5.254, 2.177, 23.845], [8.714, 9.061, 17.064], [7.568, 7.56, 19.672], [2.395, 3.918, 21.836], [0.934, 4.079, 17.612], [1.149, 0.427, 23.424], [6.581, 1.891, 19.379], [7.101, 9.528, 18.456], [1.158, 2.057, 19.308], [5.903, 4.376, 19.074], [1.938, 8.26, 16.65], [0.001, 2.175, 23.847], [4.924, 3.923, 22.032], [4.956, 2.55, 18.407], [2.159, 3.952, 19.589], [3.819, 5.676, 22.315], [-0.324, 3.923, 22.034], [5.264, 5.68, 23.837], [2.242, 6.429, 15.683], [8.238, 7.292, 17.815], [2.408, 7.428, 21.833], [4.923, 0.429, 22.033], [3.807, 2.177, 22.324], [0.949, 9.049, 19.921], [2.068, 0.105, 19.701], [5.616, 3.146, 16.574], [5.265, 9.174, 23.839], [3.049, 7.345, 18.152], [4.934, 7.427, 22.021], [0.065, 8.07, 17.207], [6.402, 0.428, 23.416], [9.018, 2.191, 20.13], [3.819, 9.177, 22.317], [2.354, 4.479, 16.153], [2.445, 2.178, 23.805], [2.027, 7.363, 19.876], [7.646, 3.916, 21.828], [7.658, 3.818, 19.715], [0.012, 5.679, 23.841], [8.748, 9.136, 20.278], [2.453, 9.178, 23.789], [3.639, 2.366, 20.036], [-0.325, 0.43, 22.034], [2.394, 0.439, 21.838], [3.32, 0.38, 15.953], [3.486, 5.624, 20.196], [1.151, 3.922, 23.423], [7.696, 2.177, 23.796], [5.698, 7.344, 19.299], [-0.314, 7.426, 22.024], [7.29, 7.026, 14.16], [7.659, 7.428, 21.823], [7.974, 0.417, 19.637], [-0.392, 2.375, 17.991], [3.934, 8.903, 15.979], [0.011, 9.173, 23.84], [3.437, 4.126, 17.946], [8.574, 5.11, 12.8], [8.759, 3.814, 18.068], [3.314, 0.592, 11.303], [9.902, 5.816, 18.027], [9.263, 0.429, 18.011], [6.809, 4.49, 14.687], [4.691, 5.88, 18.505], [3.572, 9.283, 20.202], [9.2, 2.522, 12.719], [0.513, 6.22, 12.179], [0.491, 9.87, 13.796], [4.812, 9.168, 18.218], [4.512, 7.192, 14.809], [-0.436, 2.189, 16.004], [9.425, 8.791, 14.661], [4.588, 0.856, 17.44], [1.729, 7.779, 11.14], [2.459, 4.742, 12.792]]}, "run_times": ["melt and quench of 2 cells with the learned potential PET-MAD, 64 runs (161 atoms): 2,062 to 7,058 s each on 4 vCPUs (AMD EPYC, Intel Xeon).", "r²SCAN relaxation, 128 runs (161 atoms): 92 to 856 s each on 16 vCPUs (AMD EPYC, Intel Xeon).", "HSE06 single point, 4 runs (161 atoms): 427 to 442 s each on 16 vCPUs (AMD EPYC)."]}